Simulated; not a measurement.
{"formula": "KNpH2F8", "space_group": "P-1", "property": "effective masses", "method": {"name": "r²SCAN+rVV10 without spin–orbit coupling or phonons, as the bare bands' conductivity masses, averaged over each edge's carriers at 300 K", "program": "The DFT code and BoltzTraP2 26.3.1"}, "notes": ["A carrier's mass is the harmonic mean over directions.", "The distance to the next band is the least at one k-point, among the states within 0.1 eV of the edge.", "A density-of-states mass is that of one band with both spins which would hold as many carriers.", "The moments are held in their order, which a real crystal may have lost at 300 K. Another order, even of nearly the same energy, can halve or double a heavy mass.", "Values are capped at 50 mₑ. A heavier mass is only rough, and the interpolation's noise can make it far too light.", "In reality an actinide's 5f bands are much changed by spin–orbit coupling and by correlation, which are left out, so the figures for any edge that is made of them are only a rough guide.", "Coordinates of k are in the reciprocal axes of the conventional cell.", "The remaining notes are on the crystal's structure and ground state.", "A partly filled 5f shell has several states in r²SCAN, and a calculation can end in one that is up to 0.1 eV per atom above the lowest, with another gap and another ranking of the magnetic orders.", "The ground state's moments on neptunium are the spins alone, without the orbital moments that spin–orbit coupling brings. The real moments on neptunium, and their order, may be quite different, or they may vanish.", "r²SCAN puts the filled 5f levels of neptunium too high and the empty ones too low, so the real gap may be much wider than r²SCAN's, as it was by 1.5 to 2 eV in our tests of three dioxides.", "With spin–orbit coupling a gap in r²SCAN+rVV10 is usually too narrow, so it needn't be nearer the real one than the gap without.", "r²SCAN+rVV10 can choose the wrong magnetic order, or give one to a crystal that really has none."], "caution": "Some of these results are doubtful; see the notes after them.", "values": {"electron_mass_mₑ": "over 50", "electron_masses_by_direction_mₑ": {"at 9° from the normal to the ac plane": 47, "at 8° from a": "over 50", "normal to the ab plane": "over 50"}, "electron_mass_within_layers_mₑ": "over 50", "electron_density_of_states_mass_mₑ": 16, "effective_density_of_conduction_states_at_300_K_per_cm3": 1.6e+21, "conduction_bottom_at": "zone-boundary point k = (0, 0, 0.5)", "distance_to_the_next_conduction_band_of_its_spin_eV": 0.15, "distance_to_the_conduction_bottom_of_the_other_spin_eV": 0.5, "hole_mass_mₑ": "over 50", "hole_masses_by_direction_mₑ": {"at 7° from [110]": "over 50", "at 10° from [1−10]": "over 50", "at 2° from the normal to the ab plane": "over 50"}, "hole_mass_within_layers_mₑ": "over 50", "hole_density_of_states_mass_mₑ": 28, "effective_density_of_valence_states_at_300_K_per_cm3": 3.7e+21, "valence_top_at": "zone-boundary point k = (0, 0, 0.5)", "distance_to_the_next_valence_band_of_its_spin_eV": 0.36, "distance_to_the_valence_top_of_the_other_spin_eV": 2.4}, "structure": {"cell": {"a": 4.588, "b": 4.82, "c": 8.026, "alpha": 91.04, "beta": 96.57, "gamma": 108.43}, "sites": [["K", "1a", 0, 0, 0], ["Np", "1b", 0, 0, 0.5], ["H", "2i", 0.3376, 0.5469, 0.8257], ["F", "2i", 0.1987, 0.2341, 0.3101], ["F", "2i", 0.2615, 0.2688, 0.719], ["F", "2i", 0.2774, 0.7443, 0.4934], ["F", "2i", 0.3607, 0.6978, 0.9115]], "relaxed_in": "r²SCAN+rVV10", "starting_structure": "a calculated one from the Alexandria database"}, "ground_state": {"method": "r²SCAN+rVV10", "program": "dft", "energy_above_hull_meV_per_atom": 29, "magnetic_order": "ferromagnetic", "kind_of_order_is_decided_in_this_method": false}, "notes_on_the_results": {"notes": ["Electrons, whose edge lies at the zone-boundary point k = (0, 0, 0.5): 46.9 mₑ at 9° from the normal to the ac plane, 86 at 8° from a and 590 normal to the ab plane, with a harmonic mean of 87. Within the layers the mass runs from 85 mₑ along a to 560 at 3° from the normal to the ab plane, with a harmonic mean of 150. Their density-of-states mass, that of one band with both spins which would hold as many carriers as all their valleys do, is 15.8 mₑ. At the edge's own wavevector, the next band of its spin lies 0.24 eV higher. Among the states within 0.1 eV of the edge, that vertical distance falls to about 0.15 eV. The other spin's edge lies about 0.50 eV higher.", "Holes, whose edge lies at the zone-boundary point k = (0, 0, 0.5): 140 mₑ at 7° from [110], 330 at 10° from [1−10] and 1700 at 2° from the normal to the ab plane, with a harmonic mean of 280. Within the layers the mass runs from 260 mₑ along a to 1700 at 3° from the normal to the ab plane, with a harmonic mean of 450. Their density-of-states mass, that of one band with both spins which would hold as many carriers as all their valleys do, is 27.8 mₑ. At the edge's own wavevector, the next band of its spin lies 0.40 eV lower. Among the states within 0.1 eV of the edge, that vertical distance falls to about 0.36 eV. The other spin's edge lies about 2.40 eV lower.", "The gap of these bands, 1.35 eV, is well under HSE06's, 3.66, so their edges may be other states than the real ones, or have other shapes.", "The remaining notes are on the crystal's structure and ground state.", "The magnetic order is undecided, since the lowest states are too close to rank with confidence."], "on_the_method": {"known_error": "We have no test on magnets or on bands as narrow as its electrons' and holes', whose masses depend strongly on the functional, and whose real carriers often hop as small polarons."}}, "run_times": {"this_property": ["r²SCAN+rVV10 single point with band energies, 4 runs (12 atoms, 224 k-points, spin-polarised): from 41 s (bands at 24 k-points) to 91 s (bands at 320 k-points) on 16 vCPUs (Intel Xeon), summing to 4.3 min.", "BoltzTraP2, band interpolation and Boltzmann transport (12 atoms, 6 bands, 169 irreducible k-points): 5 s on 4 vCPUs (AMD EPYC).", "Together these used 70 vCPU-minutes."]}}